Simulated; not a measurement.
{"formula": "ScIrIn", "space_group": "P-62m", "property": "orbital make-up of the electronic states", "method": {"name": "r²SCAN, with Löwdin's projections of the states", "program": "our DFT code", "known_error": "In our tests on 61 crystals, our DFT code and VASP agreed within 0.05 eV on a centre and 1 point on a share nine times in ten, but another choice of orbitals often changes a share by 10 to 60% of itself, and typically moves a centre by 0.1 eV, or by 0.3 for an early metal's d and 0.7 for a metal's p."}, "notes": ["Our DFT code projects the states on free atoms' orbitals, made orthogonal by Löwdin's method, and our own script averages over energy, so counts and shares are approximate.", "A shell's centre is the mean energy of the middle 80% of its filled states, over all its element's atoms, and its marks are the means around their 10% and 90% points. Its count includes its share of the bonds, so a formally empty shell has one too.", "Energies are from the Fermi level, and states are counted down to −12 eV, or −17 for Sc 3d, In 5s and In 5p. A shell may have gaps between its marks, so its centre is a mean and needn't be a level. Weight in a distant band can pull a mark far out, and the centre too.", "Densities of states are of both spins, and are converged to about 5%, except beside narrow peaks and in dips. Those at the Fermi level are averaged over about 0.1 eV, so beside a steep edge they take in its tail.", "The rest of the states lies in shells that aren't named, such as most elements' outer s, or in no orbital, as between the atoms. Most metals' empty p shells aren't projected on, so their neighbours' counts and shares take in part of that weight.", "The d shell of Sc is wide enough to take in part of the neighbours' states, so its weight in the filled states and at the Fermi level can be too high.", "These states are calculated without spin–orbit coupling, which would split In 5p and Ir 5d."], "values": {"filled_shells": {"Sc 3d": {"electrons_per_atom": 1.8, "centre_eV": -2.08, "lower_mark_eV": -5.0, "upper_mark_eV": -0.2}, "Ir 5d": {"electrons_per_atom": 8.1, "centre_eV": -2.43, "lower_mark_eV": -3.9, "upper_mark_eV": -1.2}, "In 5s": {"electrons_per_atom": 1.2, "centre_eV": -6.18, "lower_mark_eV": -8.3, "upper_mark_eV": -2.0}, "In 5p": {"electrons_per_atom": 2.3, "centre_eV": -3.04, "lower_mark_eV": -6.3, "upper_mark_eV": -0.3}}, "states_at_the_fermi_level_per_eV_per_atom": 0.6, "mean_states_per_eV_per_atom_in_ranges_from_the_fermi_level": {"−1.5 to 0 eV": 0.66, "−0.3 to 0 eV": 0.86, "0 to 0.3 eV": 0.48, "0 to 1.5 eV": 0.42}, "shares_at_the_fermi_level_percent": {"Sc 3d": 39, "In 5p": 29, "Ir 5d": 21, "In 5s": 2, "the rest": 10}, "states_at_the_fermi_level_per_eV_per_atom_of_its_element": {"Sc 3d": 0.7, "Ir 5d": 0.38, "In 5s": 0.03, "In 5p": 0.52}}, "structure": {"cell": {"a": 7.71, "c": 3.252}, "sites": [["Sc", "3f", 0.3903, 0, 0], ["Ir", "1a", 0, 0, 0], ["Ir", "2d", "1/3", "2/3", 0.5], ["In", "3g", 0.7181, 0, 0.5]], "relaxed_in": "r²SCAN", "starting_structure": "a calculated one from the Alexandria database"}, "ground_state": {"method": "r²SCAN", "program": "our DFT code", "energy_above_hull_meV_per_atom": 50, "magnetic_order": "none"}, "notes_on_the_results": {"notes": ["Within 1.5 eV of the Fermi level the density of states, per eV and atom and averaged over about 0.1 eV, is highest (1.46) at the lower end of that range. Within 1.5 eV of the Fermi level it is lowest (0.18) at +0.90 eV."]}, "run_times": {"this_property": ["Our DFT code, r²SCAN single point with density of states (9 atoms, 396 k-points, 2,000-point k-mesh for the density of states): 27 s on 16 vCPUs (AMD EPYC)."]}}